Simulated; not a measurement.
{"material": "amorphous SiO₂/largely crystalline HfO₂ with an oxide layer of 50% La and 50% Mo", "family": "dipole layers between amorphous silica and largely crystalline hafnia", "design": {"dopant": "La", "codopant": "Mo", "share": 50}, "added_cations_1e14_per_cm2": {"La": 3.63, "Mo": 3.63}, "method": "Learned potentials made this structure. NEP89 quenched the two films, and PET-MAD relaxed them, and then, with every mass set to 25 u, melted the middle of the stack at 5000 K, held it at 3200 K for 4.5 ps, cooled it to 1400 K in 9 ps and then to 100 K, and relaxed it. r²SCAN at 500 eV (PAW, Γ point, dipole correction) then relaxed it for up to 12 steps, towards 0.12 eV/Å. Atoms tagged 0 stayed where the potentials put them, and those tagged 2 moved as one body. The undoped stacks' and crystalline oxides' values were calculated beforehand in the DFT code, with the same PAW files. A threshold shift is the vacuum step of a blank, which is the same stack with a layer of HfO₂, less this stack's.", "check_against_measurements": "This method missed its check: for six elements, differences between mean shifts were 0.32 V off, where 0.25 was allowed and predicting no change gives 0.44. That supports a large change's direction, and not its size. The other quantities are unchecked. No measured shift was compared for Mo.", "limits": "There is no silicon channel, gate metal or fixed charge, and the layer was put at the interface by hand. The potentials have no explicit long-range electrostatics. PET-MAD's energies favour large dipoles more than r²SCAN's do, so it probably exaggerates differences between layers. The slab's free faces can set its gap. The melt's height is fixed by an assumed volume for each oxide, which the added thickness mostly repeats.", "note": "This is one small glass. Its step scatters from glass to glass by 0.6 to 1.2 V, depending on the layer, so only the mean of many is a prediction. A state's shares are as the DFT code divides it among the atoms, and another division would give other shares.", "zero_of_the_shifts": "The blank only adds HfO₂ to HfO₂, which should shift nothing, yet its vacuum step lies 0.26 ± 0.05 V from that of the stack with no layer, for an unknown cause. So the zero of these shifts is unsure by about that much, and those from the blank were mostly more negative than the measured ones.", "threshold_shift_of_all_cells_V": {"mean": -0.446, "standard_error": 0.066, "cells": 127, "mean_from_the_stack_with_no_layer": -0.179}, "r2SCAN": {"vacuum_step_hafnia_less_silica_eV": -0.003, "slab_gap_eV": 2.14, "highest_filled_state_shares": {"Si": 0.0, "O": 0.95, "Hf": 0.05, "La": 0.0, "Mo": 0.0}, "lowest_empty_state_shares": {"Si": 0.01, "O": 0.4, "Hf": 0.0, "La": 0.04, "Mo": 0.55}, "threshold_shift_V": -0.958, "largest_force_left_eV_per_angstrom": 0.114, "dopants": {"La": {"effective_coordination_number": 5.43, "oxygen_bond_angstrom": 2.429, "share_of_its_oxygens_on_Si": 0.43, "share_of_its_oxygens_on_Hf": 0.52}, "Mo": {"effective_coordination_number": 3.83, "oxygen_bond_angstrom": 1.765, "share_of_its_oxygens_on_Si": 0.25, "share_of_its_oxygens_on_Hf": 0.12}}, "Si_O_Si_bridges": 39, "oxygens_on_one_Si": 18, "O_O_bonds": 0}, "structure_from_the_learned_potentials": {"cell_angstrom": [10.5, 10.5, 30.0], "elements": "Si O Si O O Si Si O Si O O O O Si O Si O O O O Si O Si O O Si Si Si O O O O Si O O Si O O O Si O O O Si O Si O O O O O O O Si Si O O O O O O O Si Si Si O Si O O Si O O Hf Hf Hf Hf Hf O O O Hf Hf O Hf Hf O O O O O O Hf O O O O O O Hf Hf O Hf O O O O O O Hf O O O Hf O Hf O Hf Hf O O O O O Hf O Hf O O O O O Hf Hf O Hf Hf O O O O O O O O O O O O O La O La O Mo O O Mo O La Mo O La O O O O Mo O O O", "tags": "11110010100100000000010111100001010100101010001010110011000111111111001122212222211122112112121211111212111212122212112122121212122112212111212211111111111111111111111111", "positions_angstrom": [[7.957, 5.236, 8.53], [2.665, 1.601, 11.86], [0.363, 6.2, 11.753], [4.09, 5.478, 12.724], [0.617, 8.298, 5.595], [5.634, 7.336, 8.276], [6.488, 2.592, 12.702], [6.863, 6.361, 8.725], [6.075, 5.311, 16.247], [8.092, 10.269, 7.672], [0.619, 5.64, 5.731], [4.88, 8.025, 9.532], [3.835, 1.949, 5.105], [0.667, 4.243, 6.561], [4.625, 6.351, 7.45], [8.202, 0.136, 6.077], [4.425, 3.103, 7.346], [7.179, 9.641, 5.265], [0.771, 4.534, 8.159], [8.822, 2.155, 8.306], [4.677, 1.736, 8.185], [8.342, 4.558, 9.94], [8.435, 2.931, 6.939], [2.25, 8.781, 9.686], [5.072, 3.953, 16.31], [3.554, 6.352, 16.842], [3.939, 2.217, 11.029], [1.352, 7.004, 6.191], [7.817, 1.752, 5.954], [5.42, 7.312, 5.104], [9.778, 3.491, 6.239], [9.256, 6.055, 7.995], [3.579, 0.453, 5.748], [9.947, 3.252, 11.666], [2.006, 3.444, 6.128], [3.497, 7.981, 10.373], [9.753, 10.49, 5.597], [1.272, 7.04, 7.825], [5.472, 2.01, 11.537], [5.799, 8.831, 5.67], [3.681, 8.559, 11.874], [2.869, 7.014, 5.643], [9.925, 8.545, 9.541], [7.788, 0.97, 8.72], [6.238, 1.427, 8.509], [0.658, 9.84, 6.093], [9.431, 9.52, 12.422], [2.009, 0.063, 5.538], [1.533, 4.978, 11.995], [0.725, 9.852, 7.702], [7.342, 3.886, 12.202], [2.36, 3.463, 14.025], [3.978, 0.544, 7.326], [3.627, 3.347, 5.951], [3.113, 5.208, 11.48], [0.545, 0.037, 10.436], [5.976, 8.555, 7.263], [4.214, 4.76, 5.352], [7.401, 4.099, 7.462], [3.529, 3.787, 10.873], [6.442, 0.253, 16.371], [3.857, 1.624, 9.556], [9.074, 1.505, 13.94], [0.266, 6.012, 8.591], [8.746, 4.309, 11.492], [2.771, 7.699, 17.406], [0.824, 9.469, 9.263], [0.344, 6.216, 10.149], [4.566, 9.791, 5.187], [4.319, 6.324, 5.847], [0.883, 7.535, 12.404], [3.133, 6.385, 10.411], [6.81, 4.416, 23.365], [9.397, 2.663, 24.463], [4.147, 9.666, 24.456], [2.55, 4.524, 19.541], [9.4, 9.663, 24.461], [8.25, 0.917, 24.889], [5.401, 6.164, 22.88], [2.679, 6.165, 23.076], [1.563, 4.416, 23.367], [5.446, 5.996, 20.795], [6.7, 4.421, 21.262], [7.939, 4.684, 18.883], [9.396, 6.162, 24.463], [5.441, 4.419, 24.84], [3.722, 6.511, 20.004], [1.443, 4.693, 21.201], [0.191, 7.918, 24.829], [4.527, 1.276, 19.749], [6.612, 3.041, 18.92], [1.564, 7.917, 23.36], [3.585, 9.476, 20.168], [8.249, 4.416, 24.891], [7.674, 1.499, 13.106], [0.19, 4.412, 24.837], [0.946, 2.472, 16.322], [1.316, 0.662, 21.111], [1.222, 2.828, 12.572], [2.476, 7.938, 19.491], [3.145, 0.33, 17.374], [6.812, 7.911, 23.361], [1.143, 6.297, 19.125], [2.676, 2.668, 23.079], [6.631, 0.922, 21.258], [9.077, 2.893, 14.815], [9.092, 6.624, 18.64], [0.152, 2.658, 22.881], [5.744, 2.692, 20.745], [7.931, 6.162, 23.069], [6.401, 7.958, 21.182], [5.398, 2.674, 22.88], [6.814, 0.916, 23.361], [2.676, 9.667, 23.068], [10.47, 9.528, 20.756], [5.44, 0.918, 24.828], [5.494, 9.851, 20.637], [2.468, 0.724, 19.504], [8.25, 7.909, 24.889], [9.216, 4.585, 20.356], [7.926, 2.668, 23.075], [3.0, 7.92, 24.886], [9.38, 3.439, 17.839], [4.147, 2.668, 24.466], [9.24, 7.775, 21.037], [1.561, 0.916, 23.362], [2.573, 0.478, 14.559], [3.0, 0.914, 24.887], [1.329, 7.943, 21.193], [0.149, 9.667, 22.876], [5.441, 7.916, 24.832], [4.1, 4.298, 14.459], [7.873, 8.093, 19.496], [3.0, 4.419, 24.896], [4.149, 6.167, 24.465], [10.384, 6.056, 20.762], [5.399, 9.662, 22.873], [1.196, 9.539, 19.018], [8.996, 9.758, 19.513], [6.343, 9.354, 18.995], [0.156, 6.161, 22.882], [0.165, 5.178, 15.925], [0.19, 0.911, 24.835], [7.923, 9.663, 23.079], [1.11, 9.055, 15.722], [8.376, 8.575, 16.841], [5.959, 5.632, 14.652], [0.077, 1.339, 13.332], [9.385, 5.67, 12.188], [1.477, 9.753, 12.473], [5.188, 6.484, 17.007], [5.136, 1.94, 17.487], [8.045, 0.444, 10.228], [10.127, 3.52, 16.254], [2.284, 2.628, 19.009], [2.96, 5.083, 17.624], [8.819, 9.348, 10.817], [4.038, 8.901, 15.277], [4.983, 7.504, 13.672], [7.654, 9.686, 15.699], [7.524, 8.276, 10.997], [0.125, 7.202, 17.111], [5.453, 2.92, 13.874], [4.322, 4.125, 20.408], [7.511, 5.033, 16.847], [3.341, 6.119, 15.233], [2.68, 9.864, 15.877], [6.682, 6.226, 19.289], [6.947, 8.776, 14.399], [8.978, 0.262, 15.023]]}, "structure_after_r2SCAN": {"cell_angstrom": [10.5, 10.5, 30.0], "elements": "Si O Si O O Si Si O Si O O O O Si O Si O O O O Si O Si O O Si Si Si O O O O Si O O Si O O O Si O O O Si O Si O O O O O O O Si Si O O O O O O O Si Si Si O Si O O Si O O Hf Hf Hf Hf Hf O O O Hf Hf O Hf Hf O O O O O O Hf O O O O O O Hf Hf O Hf O O O O O O Hf O O O Hf O Hf O Hf Hf O O O O O Hf O Hf O O O O O Hf Hf O Hf Hf O O O O O O O O O O O O O La O La O Mo O O Mo O La Mo O La O O O O Mo O O O", "tags": "11110010100100000000010111100001010100101010001010110011000111111111001122212222211122112112121211111212111212122212112122121212122112212111212211111111111111111111111111", "positions_angstrom": [[7.961, 5.238, 8.533], [2.658, 1.59, 11.893], [0.349, 6.234, 11.767], [4.065, 5.581, 12.866], [0.617, 8.298, 5.595], [5.634, 7.336, 8.276], [6.489, 2.638, 12.761], [6.863, 6.361, 8.725], [6.031, 5.399, 16.414], [8.092, 10.269, 7.672], [0.619, 5.64, 5.731], [4.882, 8.023, 9.539], [3.835, 1.949, 5.105], [0.667, 4.243, 6.561], [4.625, 6.351, 7.45], [8.202, 0.136, 6.077], [4.425, 3.103, 7.346], [7.179, 9.641, 5.265], [0.771, 4.534, 8.159], [8.822, 2.155, 8.306], [4.677, 1.736, 8.185], [8.346, 4.557, 9.936], [8.435, 2.931, 6.939], [2.278, 8.771, 9.678], [5.046, 4.025, 16.427], [3.499, 6.43, 17.03], [3.939, 2.238, 11.09], [1.352, 7.004, 6.191], [7.817, 1.752, 5.954], [5.42, 7.312, 5.104], [9.778, 3.491, 6.239], [9.262, 6.06, 8.006], [3.579, 0.453, 5.748], [10.001, 3.306, 11.648], [2.006, 3.444, 6.128], [3.515, 7.998, 10.422], [9.753, 10.49, 5.597], [1.272, 7.04, 7.825], [5.462, 2.011, 11.62], [5.799, 8.831, 5.67], [3.676, 8.605, 11.914], [2.869, 7.014, 5.643], [9.969, 8.528, 9.548], [7.788, 0.97, 8.72], [6.238, 1.427, 8.509], [0.658, 9.84, 6.093], [9.452, 9.624, 12.444], [2.009, 0.063, 5.538], [1.527, 5.056, 12.108], [0.725, 9.852, 7.702], [7.37, 3.88, 12.191], [2.394, 3.497, 14.075], [3.978, 0.544, 7.326], [3.627, 3.347, 5.951], [3.115, 5.265, 11.617], [0.554, 0.028, 10.437], [5.976, 8.555, 7.263], [4.214, 4.76, 5.352], [7.401, 4.099, 7.462], [3.507, 3.814, 11.048], [6.443, 0.446, 16.584], [3.88, 1.718, 9.579], [9.035, 1.588, 14.09], [0.273, 6.011, 8.603], [8.768, 4.324, 11.488], [2.716, 7.775, 17.6], [0.849, 9.454, 9.267], [0.384, 6.176, 10.161], [4.566, 9.791, 5.187], [4.319, 6.324, 5.847], [0.835, 7.604, 12.376], [3.16, 6.399, 10.501], [6.74, 4.538, 23.604], [9.327, 2.784, 24.703], [4.077, 9.787, 24.696], [2.497, 4.637, 19.774], [9.329, 9.784, 24.7], [8.18, 1.038, 25.128], [5.331, 6.285, 23.12], [2.609, 6.286, 23.315], [1.493, 4.537, 23.607], [5.375, 6.114, 21.038], [6.637, 4.537, 21.49], [7.863, 4.805, 19.108], [9.326, 6.283, 24.702], [5.371, 4.54, 25.079], [3.669, 6.63, 20.209], [1.382, 4.812, 21.425], [0.12, 8.039, 25.069], [4.452, 1.386, 19.996], [6.51, 3.172, 19.145], [1.493, 8.038, 23.599], [3.512, 9.591, 20.357], [8.179, 4.537, 25.131], [7.655, 1.547, 13.214], [0.12, 4.533, 25.077], [0.845, 2.615, 16.47], [1.263, 0.777, 21.33], [1.246, 2.882, 12.63], [2.407, 8.041, 19.702], [3.035, 0.429, 17.522], [6.742, 8.032, 23.601], [1.073, 6.401, 19.342], [2.606, 2.789, 23.319], [6.547, 1.043, 21.497], [8.958, 2.95, 14.996], [8.994, 6.762, 18.836], [0.082, 2.779, 23.121], [5.67, 2.815, 20.998], [7.861, 6.283, 23.309], [6.332, 8.077, 21.414], [5.328, 2.795, 23.12], [6.744, 1.037, 23.601], [2.606, 9.788, 23.308], [10.404, 9.642, 20.996], [5.369, 1.039, 25.068], [5.412, 9.972, 20.876], [2.381, 0.82, 19.717], [8.18, 8.03, 25.128], [9.154, 4.72, 20.559], [7.856, 2.789, 23.314], [2.93, 8.041, 25.126], [9.293, 3.507, 18.048], [4.077, 2.789, 24.705], [9.178, 7.883, 21.264], [1.491, 1.037, 23.601], [2.442, 0.484, 14.664], [2.93, 1.036, 25.127], [1.274, 8.051, 21.415], [0.079, 9.788, 23.115], [5.371, 8.038, 25.072], [4.096, 4.379, 14.585], [7.8, 8.221, 19.746], [2.929, 4.54, 25.136], [4.078, 6.288, 24.705], [10.337, 6.171, 21.01], [5.329, 9.783, 23.112], [1.113, 9.637, 19.237], [8.907, 9.893, 19.786], [6.268, 9.482, 19.235], [0.086, 6.282, 23.122], [0.019, 5.277, 16.108], [0.12, 1.032, 25.075], [7.853, 9.784, 23.319], [1.022, 9.103, 15.935], [8.334, 8.768, 17.079], [5.939, 5.742, 14.816], [0.034, 1.486, 13.446], [9.366, 5.705, 12.181], [1.469, 9.81, 12.533], [5.138, 6.568, 17.166], [5.053, 2.049, 17.756], [8.064, 0.464, 10.226], [9.991, 3.619, 16.441], [2.281, 2.737, 19.211], [2.936, 5.165, 17.839], [8.887, 9.394, 10.825], [3.958, 8.982, 15.476], [4.926, 7.612, 13.897], [7.609, 9.832, 15.908], [7.611, 8.305, 11.004], [0.049, 7.286, 17.324], [5.464, 3.058, 13.907], [4.243, 4.25, 20.684], [7.458, 5.128, 17.041], [3.3, 6.176, 15.411], [2.578, 9.936, 16.046], [6.598, 6.329, 19.516], [6.851, 8.875, 14.665], [8.958, 0.313, 15.133]]}, "run_times": ["melt and quench of 2 cells with the learned potential PET-MAD, 64 runs (170 atoms): 2,538 to 6,444 s each on 4 vCPUs (AMD EPYC, Intel Xeon).", "r²SCAN relaxation, 128 runs (170 atoms): 143 to 1,009 s each on 16 vCPUs (AMD EPYC, Intel Xeon).", "HSE06 single point, 4 runs (170 atoms): 505 to 1,265 s each on 16 vCPUs (AMD EPYC, Intel Xeon)."]}